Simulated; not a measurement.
{"fragment": "O", "formula": "O", "covered_by": "CO*, 4 in the cell, or 4.3 a nm²", "face": "NiAl(110)", "about": "Part of a network of reactions for the thermal atomic layer deposition of NiAl on itself. The slab was cut from the crystal at rev-vdW-DF2's lattice (a = 2.881 Å), and is 6.2 Å thick, with its lowest 50% of atoms held and Al and Ni outermost. In rev-vdW-DF2 it had the lowest surface energy of 8 endings of 5 low-index faces that aren't polar, each in its smallest cell, at chemical potentials midway between those of the film's equilibria with its two neighbouring solids. In rev-vdW-DF2's tests of this slab with Cl, CO and an adatom, a finer k-mesh than the energies' moved an energy of adsorption by up to 0.02 eV (1.2%), a wider cell (where the site was the same) by 0.01 eV (1.1%), and more held layers by 0.04 eV (2.9%), where the percentages are of those energies' mean size.", "method": "Plane-wave PAW DFT in our DFT code. rev-vdW-DF2 made the structures and vibrations, from starts that learned potentials proposed, and r²SCAN+rVV10, optB88-vdW and RPBE are single points on those structures. optB88-vdW is close kin to rev-vdW-DF2, so their agreement shows little. RPBE has no dispersion, so it binds large fragments too weakly, to the slab and to each other. A star marks what is adsorbed. Energies are electronic, with no zero-point energy unless they say so. PET-MAD ran with D3 dispersion. The slab is Al32Ni32, with its lowest 32 atoms held, in a cell of 0.94 nm² by 22.5 Å, with a dipole correction. Its k-mesh is 2×2 shifted for structures and 3×3 for energies, which are extrapolated from a Gaussian smearing of 0.2 eV. Each energy had a search for lower electronic states. rev-vdW-DF2's also tested for a magnet, and the other methods have spin only where it found one. In a bond or a structure the slab's atoms are marked (s) and the layer's (l), and z is from the slab's highest atom under the layer alone. Atoms count as bonded within 1.22 times the sum of their covalent radii plus 0.1 Å, and hollows of different stacking aren't told apart. Wavenumbers are with the slab held still, so by the reduced mass the stretch of a bond to one of its atoms is too low, by up to about half where that atom is much the lighter. The layer is held still too, so the stretch of a heavy atom's bond to one of its light atoms can be several times too low. The layer's copies are spectators, and whatever the equation names is added to them. Every structure has that same count, which stay whole on the slab but are arranged anew, and its energy is taken against the layer alone, as its own search arranged it, which needn't be the lowest way. What is added can squeeze the spectators into the rest of a small cell, which can cost more than on a wide face at this coverage. Only a metal atom that is added, bare or in a complex, may bond to spectators, and not if one of its ligands is their like. Any other bond to one counts as another species, and so as another step. Whether such a layer would form, or last at a process's temperature, isn't tested here.", "the_layer_alone_in_rev-vdW-DF2": {"copies_by_their_bonds": {"C to 1 Ni": 4}}, "known_errors": ["Against 9 binding energies of H, O and small molecules on Ru, Rh and Ir, derived from measurements, the mean absolute error was 0.33 eV (29% of the mean size) in rev-vdW-DF2, 0.49 (43%) in r²SCAN+rVV10, 0.33 (29%) in optB88-vdW and 0.29 (25%) in RPBE. In rev-vdW-DF2, all of them were too strong. RPBE's error is mostly that of NH₃ and two alkanes, which it binds too weakly or not at all. In rev-vdW-DF2, 7 differences between them of over 0.2 eV (0.61 on average) were 25% off, and 100% had the right sign. So rev-vdW-DF2 missed our pass mark (0.2 eV and 25%, with differences under 50% off and 85% right in sign). Trends between faces are barely tested. No measured case had a halogen, a precursor or a large ligand, or was on Mo or a compound.", "That check is of clean faces. Among spectators only two values were checked, water's binding among O on Ru and CO's barrier to burning among O on Rh (with 0.44 of a layer, against the measured 0.5), and the mean absolute error was 0.18 eV (20% of the mean size) in rev-vdW-DF2, 0.33 (37%) in r²SCAN+rVV10, 0.18 (21%) in optB88-vdW and 0.27 (30%) in RPBE. These are too few for a pass.", "A lower arrangement may exist. A fragment that is no step's reactant has seldom had such a start.", "Of 161 random states and tops on covered faces, a search twice as long from another seed found one lower by over 0.1 eV for 29 (18%), by 1.12 eV at most, and only a higher one for 25. It found one for 1 of the 2 that had none.", "In 14 random cases with no spin in the narrower cells, VASP's r²SCAN+rVV10 gave the saddles' heights over their two ends within 0.008 eV of this program's on average (1.0% of their mean size), and 0.04 eV at worst."], "search": "The learned potential PET-MAD relaxed 72 starts, and then 32 changes to the lowest. Another learned potential relaxed the lowest again. DFT relaxed 5 of the proposed structures.", "reaction": "H2O(g) → O* + H2(g)", "its_energy_eV": {"covered": {"rev-vdW-DF2": -1.16, "r²SCAN+rVV10": -1.26, "optB88-vdW": -1.32, "RPBE": -0.65, "range": "0.67 eV, 61% of their mean size (0.16 eV without RPBE)", "signs": "agree"}, "clean": {"rev-vdW-DF2": -0.79, "r²SCAN+rVV10": -0.83, "optB88-vdW": -0.96, "RPBE": -0.35}}, "rise_from_the_clean_face_eV": {"rev-vdW-DF2": -0.36, "r²SCAN+rVV10": -0.43, "optB88-vdW": -0.36, "RPBE": -0.3, "range": "0.13 eV, 36% of their mean size (0.07 eV without RPBE)", "signs": "agree"}, "in_rev-vdW-DF2": {"bonded": "O to 2 Al and 1 Ni", "bonded_on_the_clean_face": "O to 2 Al and 1 Ni", "bonds_to_the_slab_Å": {"O1–Al(s)": [1.81, 1.81], "O1–Ni(s)": [2.02]}, "bader_charge_e": -1.53, "work_function_eV": {"the_layer_alone": 5.25, "with_it": 5.32}, "wavenumbers_cm-1": "286 484 514", "to_the_nearest_spectators_Å": ["O1–C(l) 3.15", "O1–C(l) 3.15", "O1–C(l) 3.87"], "structure_Å": "O1 0.00 0.00 0.96; Al(s) 0.31 1.48 -0.04; Al(s) -1.29 -0.79 -0.04; Ni(s) 1.32 -0.93 -0.25; C(l) -0.38 -3.04 1.70; C(l) 2.73 1.37 1.70; C(l) -0.54 3.74 1.77"}, "run_times": ["a search for a fragment's layers with the learned potential PET-MAD (104 atoms): 2,151 s on 16 vCPUs (AMD EPYC).", "anneals by molecular dynamics, and relaxations with a learned potential, and not DFT (72 atoms): 95 s on one shared H100.", "relaxations with a learned potential, and not DFT, 2 runs (72 to 73 atoms): 1 to 2 s each on one shared H100.", "rev-vdW-DF2 relaxation of a slab in our DFT code, 10 runs (72 to 73 atoms): 40 to 192 s each on 16 vCPUs (AMD EPYC, Intel Xeon).", "rev-vdW-DF2 single point on a slab in our DFT code, with a search for lower electronic states, 3 runs (72 to 73 atoms): 16 to 221 s each on 16 vCPUs (AMD EPYC, Intel Xeon).", "a search for a fragment's poses with the learned potential PET-MAD (65 atoms): 40 s on 16 vCPUs (AMD EPYC).", "a search for a fragment's poses among spectators with the learned potential PET-MAD (73 atoms): 211 s on 16 vCPUs (Intel Xeon).", "r²SCAN+rVV10 single point on a slab in our DFT code, with a search for lower electronic states, 2 runs (72 to 73 atoms): 81 to 88 s each on 16 vCPUs (AMD EPYC).", "optB88-vdW single point on a slab in our DFT code, with a search for lower electronic states, 2 runs (72 to 73 atoms): 29 to 55 s each on 16 vCPUs (AMD EPYC, Intel Xeon).", "RPBE single point on a slab in our DFT code, with a search for lower electronic states, 2 runs (72 to 73 atoms): 15 to 22 s each on 16 vCPUs (AMD EPYC).", "rev-vdW-DF2 force constants of an adsorbate by finite differences in our DFT code (73 atoms): 119 s on 16 vCPUs (Intel Xeon)."]}